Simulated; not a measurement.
{"formula": "BaAg2GeS4", "space_group": "I-42m", "property": "refractive index and optical absorption", "method": {"name": "r²SCAN by independent particles, moved to HSE06's gap, without excitons, local fields, phonons or spin–orbit coupling", "program": "dft", "known_error": "In our tests on 54 crystals with direct gaps over 1.2 eV, it missed the refractive index measured below the gap by 3% on average, while Abbe numbers were about a quarter too high, and absorption near the edge was often only half the measured."}, "notes": ["The onsets share the error of HSE06's gap. In our tests on 80 compounds of Cu or Ag, HSE06 missed the measured gap by 0.35 eV on average, and was usually too narrow.", "Coordinates of k are in the reciprocal axes of the conventional cell.", "The remaining notes are on the crystal's structure and ground state.", "r²SCAN puts Cu's and Ag's filled d levels too high, so such a compound's gap is typically 0.6 to 1.1 eV too narrow, and can close."], "caution": "Some of these results are doubtful; see the notes after them.", "values": {"refractive_index_at_long_wavelengths": 2.41, "electronic_permittivity": 5.79, "refractive_index_at_589_nm": 2.56, "refractive_index_at_589_nm_by_polarisation": {"across c": 2.63, "along c": 2.41}, "birefringence_at_long_wavelengths": 0.174, "birefringence_at_589_nm": 0.214, "abbe_number": null, "onset_of_direct_absorption_at_1_per_μm_eV": 2.9, "onset_above_band_gap_eV": 1.23, "onset_of_direct_absorption_at_10_per_μm_eV": 3.33, "direct_absorption_at_589_nm_per_μm": 0, "efficiency_of_an_ideal_solar_cell_0.5_μm_thick_by_direct_absorption_percent": 3.3}, "structure": {"cell": {"a": 6.829, "c": 8.135}, "sites": [["Ag", "4d", 0, 0.5, 0.25], ["Ba", "2a", 0, 0, 0], ["Ge", "2b", 0, 0, 0.5], ["S", "8i", 0.1889, 0.1889, 0.3447]], "relaxed_in": "r²SCAN", "starting_structure": "a measured one from the Crystallography Open Database"}, "measured": ["The measured optical gap is 2.02 eV, at room temperature, by diffuse reflectance, on a polycrystalline sample, taken here to be of the form with space group I-42m (Chen et al., Dalton Transactions, 2018).", "A measured optical gap includes the effect of vibrations, which usually narrow it, by as much as 1 eV in the widest gaps. The exciton's binding lowers it too, and only some calculations include that. It can lie above a calculated one where the gap is indirect or forbidden, or where it is read from a Tauc plot, which depends on the kind of transition that is assumed."], "ground_state": {"method": "r²SCAN", "program": "dft", "energy_above_hull_meV_per_atom": 0, "magnetic_order": "none"}, "notes_on_the_results": {"notes": ["Every transition is moved up by 0.67 eV, which makes the least direct gap 2.16 eV, as in HSE06. The band gap in HSE06 is 1.66 eV, and without phonons nothing is absorbed between the two.", "The transition across r²SCAN's least direct gap, at the zone-boundary point k = (0, 0, 1), is forbidden or nearly so: its Kane energy 2|p|²/m is under 0.01 eV. The first transition at that point whose mean Kane energy is 1 eV or more lies 2.04 eV higher.", "Direct absorption that is under 1 per μm, but can still matter in a thick piece, begins at the least direct gap of 2.16 eV.", "Some polarisation reaches 1 per μm at 2.83 eV, and at 3.05 eV all of them do, a spread of 0.22 eV. By axis, it is first reached at 3.05 eV across c and 2.83 eV along c.", "Up to 9 eV, the mean ε₂, smoothed, has peaks of 6.4 at 4.7 eV, 8.1 at 6.8 eV and 6.8 at 8.3 eV.", "The mean index rises by 0.1395 from 656 to 486 nm, for an Abbe number of 11.2, which doesn't count, since the crystal absorbs at or near those wavelengths.", "Sunlight (AM1.5G) offers 23.6 mA/cm² above the band gap of 1.66 eV, of which a film 500 nm thick on a mirror, with no reflection at its front, absorbs 2.7. With only the radiative loss of a perfect absorber with that gap, a film's efficiency would be 3.3%. That counts only direct absorption. With so indirect a gap a real film also absorbs with a phonon's help, as silicon does, and could be far more efficient."]}, "run_times": {"this_property": ["HSE06 single point with band energies (8 atoms, 5×5×5 k-mesh, bands at 3 k-points): 54 s on 16 vCPUs (AMD EPYC).", "r²SCAN single point with independent-particle optics, 2 runs (8 atoms, 5×5×5 k-mesh): 15 s (1 k-point for the optics, 18 empty bands) and 2.2 min (41 empty bands) on 4 vCPUs.", "Together these used 24 vCPU-minutes."]}}